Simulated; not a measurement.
{"formula": "Cu2RhSn", "space_group": "P4/mmm", "property": "Bader charges", "method": {"name": "r²SCAN, with Bader's analysis of the density", "program": "our DFT code", "known_error": "In our tests on over 100 crystals, our DFT code's and VASP's mean charges of an element differed by 0.01 e in the median, and by about 0.3 e at most, in perchlorates, where our DFT code's match a calculation with all the electrons."}, "notes": ["A Bader charge is not an oxidation state: in a salt it's usually smaller, and in an alloy it also counts how the atoms share the space.", "Our own script averages the atoms' charges, and gives any maximum of the density on a bond between two like atoms of a non-metal or metalloid to those atoms.", "Electrons between the atoms, as in an electride, count as an atom's unless the density has a maximum there.", "The values leave out spin–orbit coupling."], "values": {"mean_charges_e": {"Cu": 0.01, "Rh": -0.59, "Sn": 0.56}, "mean_basin_volumes_Å3": {"Cu": 12.1, "Rh": 16.9, "Sn": 15.9}}, "structure": {"cell": {"a": 3.82, "c": 3.906}, "sites": [["Cu", "2e", 0, 0.5, 0.5], ["Rh", "1a", 0, 0, 0], ["Sn", "1c", 0.5, 0.5, 0]], "relaxed_in": "r²SCAN", "starting_structure": "a calculated one from the Alexandria database"}, "ground_state": {"method": "r²SCAN", "program": "our DFT code", "energy_above_hull_meV_per_atom": 98, "magnetic_order": "none"}, "run_times": {"this_property": ["Our DFT code, r²SCAN single point with Bader charges (4 atoms, 3,456 k-points): 31 s on 4 vCPUs (Intel Xeon)."]}}